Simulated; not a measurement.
{"formula": "C15H11ClO", "space_group": "P-1", "property": "effective masses", "method": {"name": "r²SCAN+rVV10 without spin–orbit coupling or phonons, as the bare bands' conductivity masses, averaged over each edge's carriers at 300 K", "program": "The DFT code and BoltzTraP2 26.3.1"}, "notes": ["A carrier's mass is the harmonic mean over directions.", "The distance to the next band is the least at one k-point, among the states within 0.1 eV of the edge.", "A density-of-states mass gives the effective density of states at 300 K, and can lie under the conductivity mass where a band isn't parabolic.", "Values are capped at 50 mₑ. A heavier mass is only rough, and the interpolation's noise can make it far too light.", "Coordinates of k are in the reciprocal axes of the conventional cell.", "The remaining notes are on the crystal's structure and ground state.", "In a crystal of molecules, the gap in r²SCAN+rVV10 was typically 35 to 45% narrower than by G₀W₀ in our tests."], "values": {"electron_mass_mₑ": 5.2, "electron_masses_by_direction_mₑ": {"at 12° from b": 2.2, "at 26° from a": 12, "at 12° from [10−1]": 24}, "electron_density_of_states_mass_mₑ": 6.5, "effective_density_of_conduction_states_at_300_K_per_cm3": 4.1e+20, "conduction_bottom_at": "near k = (0.31, 0.41, −0.34)", "distance_to_the_next_conduction_band_eV": 0.43, "hole_mass_mₑ": 9.5, "hole_masses_by_direction_mₑ": {"at 4° from b": 3.8, "at 10° from the normal to the bc plane": 27, "at 8° from the normal to the ab plane": "over 50"}, "hole_density_of_states_mass_mₑ": 8.0, "effective_density_of_valence_states_at_300_K_per_cm3": 5.7e+20, "valence_top_at": "zone-boundary point k = (0.5, 0.5, 0.5)", "distance_to_the_next_valence_band_eV": 0.1}, "structure": {"cell": {"a": 5.787, "b": 7.421, "c": 12.98, "alpha": 81.84, "beta": 88.54, "gamma": 86.06}, "sites": [["C", "2i", 0.0079, 0.1529, 0.1687], ["C", "2i", 0.0125, 0.7837, 0.5496], ["C", "2i", 0.0723, 0.8029, 0.736], ["C", "2i", 0.0773, 0.1674, 0.3485], ["C", "2i", 0.0948, 0.2802, 0.6219], ["C", "2i", 0.1576, 0.2608, 0.5232], ["C", "2i", 0.1662, 0.3099, 0.8046], ["C", "2i", 0.2316, 0.0776, 0.1555], ["C", "2i", 0.241, 0.3331, 0.7], ["C", "2i", 0.3028, 0.0923, 0.3364], ["C", "2i", 0.3019, 0.3574, 0.8818], ["C", "2i", 0.3773, 0.0463, 0.2404], ["C", "2i", 0.411, 0.5435, 0.2479], ["C", "2i", 0.4556, 0.4071, 0.675], ["C", "2i", 0.4868, 0.5681, 0.1444], ["H", "2i", 0.001, 0.2523, 0.8248], ["H", "2i", 0.0821, 0.7483, 0.3541], ["H", "2i", 0.2464, 0.7437, 0.7262], ["H", "2i", 0.2405, 0.3388, 0.9619], ["H", "2i", 0.2474, 0.4839, 0.2679], ["H", "2i", 0.2899, 0.0438, 0.0803], ["H", "2i", 0.3344, 0.2772, 0.4955], ["H", "2i", 0.3817, 0.5271, 0.0848], ["H", "2i", 0.4201, 0.0678, 0.4014], ["H", "2i", 0.4494, 0.014, 0.7692], ["H", "2i", 0.4828, 0.5738, 0.4051], ["O", "2i", 0.222, 0.7787, 0.5302], ["Cl", "2i", 0.1744, 0.809, 0.9382]], "relaxed_in": "r²SCAN+rVV10", "starting_structure": "a measured one from the Crystallography Open Database"}, "ground_state": {"method": "r²SCAN+rVV10", "program": "dft", "energy_above_hull_meV_per_atom": 209, "magnetic_order": "none"}, "notes_on_the_results": {"notes": ["The conduction band comes within 0.02 eV of its bottom at the zone-boundary point k = (0.5, 0.5, 0.5) too.", "Holes, whose edge lies at the zone-boundary point k = (0.5, 0.5, 0.5): 3.75 mₑ at 4° from b, 26.8 at 10° from the normal to the bc plane and 75 at 8° from the normal to the ab plane, with a harmonic mean of 9.45. Their density-of-states mass, with all bands and valleys, is 8.00 mₑ. At the edge's own wavevector, the next band lies 0.26 eV lower. Among the states within 0.1 eV of the edge, that vertical distance falls to about 0.10 eV."], "on_the_method": {"known_error": "We have no test on crystals of molecules or on bands as narrow as its electrons' and holes', whose masses depend strongly on the functional, and whose real carriers often hop as small polarons."}}, "run_times": {"this_property": ["r²SCAN+rVV10 single point with band energies, 5 runs (56 atoms, 18 k-points): from 8 s (bands at 1 k-point) to 2.1 min (bands at 287 k-points) on 16 vCPUs (Intel Xeon), summing to 4.2 min.", "BoltzTraP2, band interpolation and Boltzmann transport (56 atoms, 6 bands, 313 irreducible k-points): 4 s on 4 vCPUs (Intel Xeon).", "Together these used 68 vCPU-minutes."]}}